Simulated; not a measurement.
{"fragment": "NH2", "formula": "H2N", "face": "Rh(100)", "about": "Part of a network of reactions for the thermal atomic layer deposition of Rh on itself. The slab was cut from the crystal at rev-vdW-DF2's lattice (a = 3.811 Å), and is 7.6 Å thick, with its lowest 60% of atoms held. In rev-vdW-DF2 its surface energy is 14% above that of the lowest face that was tried, (111). In rev-vdW-DF2's tests of this slab with Cl, CO and an adatom, a finer k-mesh than the energies' moved an energy of adsorption by up to 0.01 eV (0.6%), a wider cell (where the site was the same) by 0.007 eV (0.4%), and more held layers by 0.02 eV (1.1%), where the percentages are of those energies' mean size.", "method": "Plane-wave PAW DFT. rev-vdW-DF2 made the structures and vibrations, from starts that learned potentials proposed, and r²SCAN+rVV10, optB88-vdW and RPBE are single points on those structures. optB88-vdW is close kin to rev-vdW-DF2, so their agreement shows little, and RPBE has no dispersion, so it binds large fragments too weakly. A star marks what is adsorbed. Each fragment is alone in its cell on a clean face, where a film that grows is crowded and rough. Energies are electronic, with no zero-point energy unless they say so. The slab is Rh80, with its lowest 48 atoms held, in a cell of 1.16 nm² by 22.5 Å, with a dipole correction. Its k-mesh is 2×2 shifted for structures and 3×3 for energies, which are extrapolated from a Gaussian smearing of 0.2 eV. Each energy had a search for lower electronic states. rev-vdW-DF2's also tested for a magnet, and the other methods have spin only where it found one. Free molecules and solids were relaxed in rev-vdW-DF2 too, in cells and meshes of their own, and each method has one cutoff for them and the slab. Atoms count as bonded within 1.22 times the sum of their covalent radii plus 0.1 Å, and hollows of different stacking aren't told apart. Wavenumbers are with the slab held still, so by the reduced mass the stretch of a bond to one of its atoms is too low, by up to about half where that atom is much the lighter.", "search": "The learned potential PET-MAD relaxed 32 starts, which were made by docking it at random sites. It then tried 16 changes to the lowest. Another learned potential relaxed 96 more starts. DFT relaxed 2 of the proposed structures.", "known_errors": ["Against 9 binding energies of H, O and small molecules on Ru, Rh and Ir, derived from measurements, the mean absolute error was 0.33 eV (29% of the mean size) in rev-vdW-DF2, 0.49 (43%) in r²SCAN+rVV10, 0.33 (29%) in optB88-vdW and 0.29 (25%) in RPBE. In rev-vdW-DF2, all of them were too strong. RPBE's error is mostly that of NH₃ and two alkanes, which it binds too weakly or not at all. In rev-vdW-DF2, 7 differences between them of over 0.2 eV (0.61 on average) were 25% off, and 100% had the right sign. So rev-vdW-DF2 missed our pass mark (0.2 eV and 25%, with differences under 50% off and 85% right in sign). Trends between faces are barely tested. No measured case had a halogen, a precursor or a large ligand, or was on Mo or a compound.", "A random 75 early fragments were searched again, about three times as hard and from another seed. In rev-vdW-DF2 that found a state over 0.1 eV lower (3% of a mean formation energy) in 6 of them, by at most 0.8 eV. The larger ones among them had had about 50 to 65 starts on PET-MAD, where later ones have 112."], "formation_energy_eV": {"reaction": "NH3(g) → NH2* + 0.5 H2(g)", "rev-vdW-DF2": -0.82, "r²SCAN+rVV10": -0.93, "optB88-vdW": -0.82, "RPBE": -0.26, "range": "0.67 eV, 95% of their mean size (0.11 eV without RPBE)", "signs": "agree"}, "in_rev-vdW-DF2": {"bonded": "N to 2 Rh", "bonds_to_the_slab_Å": {"N1–Rh(s)": [2.05, 2.05]}, "own_bonds_Å": {"N1–H2": 1.02, "N1–H3": 1.02}, "bader_charge_e": -0.23, "bader_charges_e": {"N1": -0.98, "H2": 0.37, "H3": 0.37}, "work_function_eV": {"clean": 5.37, "with_it": 4.99}, "d_band_centre_of_the_bonded_atoms_when_clean_eV": -1.69, "largest_move_of_a_slab_atom_Å": 0.1, "wavenumbers_cm-1": "134 364 473 621 706 746 1467 3343 3437", "structure_Å": "N1 0.00 0.00 1.62; H2 0.00 0.84 2.21; H3 0.00 -0.84 2.20; Rh(s) -1.38 0.00 0.10; Rh(s) 1.37 0.00 0.10"}, "run_times": ["a search for a fragment's poses with the learned potential PET-MAD (83 atoms): 139 s on 16 vCPUs (Intel Xeon).", "relaxations with a learned potential, and not DFT (83 atoms): 12 s on one shared H100.", "rev-vdW-DF2 relaxation of a slab, 3 runs (80 to 83 atoms): 67 to 168 s each on 16 vCPUs (AMD EPYC, Intel Xeon).", "rev-vdW-DF2 single point on a slab, with a search for lower electronic states, 3 runs (80 to 83 atoms): 26 to 1,086 s each on 16 vCPUs (AMD EPYC, Intel Xeon).", "r²SCAN+rVV10 single point on a slab, with a search for lower electronic states, 2 runs (80 to 83 atoms): 189 to 309 s each on 16 vCPUs (AMD EPYC, Intel Xeon).", "optB88-vdW single point on a slab, with a search for lower electronic states, 2 runs (80 to 83 atoms): 75 to 98 s each on 16 vCPUs (AMD EPYC, Intel Xeon).", "RPBE single point on a slab, with a search for lower electronic states, 2 runs (80 to 83 atoms): 41 to 62 s each on 16 vCPUs (Intel Xeon).", "rev-vdW-DF2 force constants of an adsorbate by finite differences in the DFT code (83 atoms): 527 s on 16 vCPUs (AMD EPYC)."]}